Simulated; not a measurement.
{"film": "amorphous InGaZnO₄ of low density (5.24 g/cm³)", "defect": "one added H", "method": "Plane-wave PAW DFT in VASP 6.6.1, with the potentials In_d, Ga_d_GW, Zn, O and H, at 450 eV, in a periodic amorphous cell of about 72 metal atoms, made self-consistent at the one k-point (¼, ¼, ¼). Each run begins with a rough one in PBEsol, which in a charged cell gives a BRMIX warning, as it starts from neutral atoms. Every run is a single point at a structure that r²SCAN relaxed in our DFT code, in a cell that a learned potential had quenched. A defect's structure is a minimum from a search about one site. It needn't be the lowest there, nor its charge the stable one. The cell has one defect for about 100 O, and a uniform background cancels any charge. Its O are matched to the perfect film's by the least movement, which also names any vacant site, and a distance from the defect is from the nearest of that site and its H. r²SCAN and LAK are meta-GGAs, and HSE06 is a screened hybrid. A quadrupole coupling, as NMR sees it, is C_Q = eQV_zz/h, where V_zz is the largest principal value in size of the electric field gradient at the nucleus, with the atoms at rest and no spin. η is that tensor's asymmetry, from 0 to 1, and near 1 the sign of C_Q means little. Q is 2.85783 for ²H, −25.58 for ¹⁷O, 772 for ¹¹⁵In, 107 for ⁷¹Ga and 122 for ⁶⁷Zn, in mb (Pyykkö, Mol. Phys. 116, 1328, 2018), the last good to 8%. The cores are frozen, so their polarisation is left out. The atoms described are any H, any hydroxyl's O, the nearest metal to any H on metal and, where electrons are trapped, the nearby metal or pair of metals whose spheres gain most s electrons in r²SCAN. Beside an H, those must also match the metals that hold the electrons in our DFT code. If that leaves no O or no metal, the most changed one is added, which is that within 4 Å whose 1s level the defect moves most, up or down. In, Ga and Zn count as bonded to O within 2.65, 2.35 and 2.5 Å, and to H within 2.45, 2.2 and 2.25, and H to O within 1.3.", "film's_making": "The film is modelled by 8 cubic, periodic and stoichiometric cells of 168 atoms, with no surface and no hydrogen of their own. A learned potential cooled each from a melt, at 10 K/ps from 1,900 to 700 K, in a swollen box that it then released, which left it less dense, with wider voids. r²SCAN relaxed the cells to zero pressure, though a cube keeps a shear stress of about 1 GPa, and aged them: it put a vacancy (neutral, and +2) or a proton at each O, or a hydride beside each metal atom, relaxed, undid that and relaxed again, and kept any form that was over 0.04 eV lower with no O–O or metal–metal bond. A wider search can still find lower ones. A sputtered or ALD film isn't made so, and its structure may differ.", "known_errors": "Against PySCF's r²SCAN with all electrons in 11 small molecules, the gradients at In, Ga and Zn were on average 10 to 12% too small with the usual potentials, and 2 to 4% with semicore ones, which free the next s and p shells. With either they were about 4% too small at O, and 3% too large at H. In four cells of amorphous InGaZnO₄, semicore potentials raised In's by 10%, Ga's by 9% and Zn's by 4%. No value here is corrected for that. In five defects' cells with the usual potentials, a cutoff of 600 eV or four k-points moved an element's in r²SCAN by under 1% on average. No larger cell was tried, and no second code has repeated a film.", "lab_check": "Against seven measured couplings of Zn, Ga and O in crystalline oxides and hydroxides, r²SCAN's median miss was 20%, which misses our bar of 15%, LAK's 20% and HSE06's 18%. r²SCAN's were 20 to 26% too small at three Ga, 43% at the one Zn, and up to 17% too large at three O. With semicore potentials, which we tried afterwards, its median miss was 18%. We found none at In or H, or in a film.", "series": "Quadrupole couplings: added H atoms in amorphous InGaZnO₄ of low density (5.24 g/cm³)", "cell": {"name": "cell 7, site 142", "atoms_with_no_defect": "In24 Ga24 Zn24 O96", "side_Å": 13.43, "film's_density_g/cm³": 5.24}, "charge": "−1", "hydrogen_is": "H on metal", "atoms_within_4_Å_of_the_defect_or_described_below,_by_their_numbers_in_this_cell,_xyz_in_Å": "H 168: 0.00 0.00 0.00; In 1: 0.60 -1.05 1.32; O 78: 1.71 0.69 2.09; In 16: 1.80 -0.97 -1.89; O 144: -1.56 -2.09 1.01; O 110: 1.89 -2.12 -0.06; O 86: -1.02 0.55 2.75; O 157: 2.68 0.80 -1.11; Ga 41: 0.32 1.82 2.37; O 142: -0.28 2.91 0.97; O 146: -0.01 -1.99 -2.42; Zn 58: -2.02 2.47 0.10; O 138: -3.04 0.95 0.47; In 4: -2.64 -0.52 1.91; Zn 64: 3.05 1.22 0.82; Ga 32: 1.98 1.89 -2.39; O 145: 1.24 0.49 -3.38; Zn 68: 0.72 -3.44 -1.10; O 83: 0.64 -2.58 2.67; O 164: 0.95 3.31 -1.90; In 14: -0.76 -0.48 -3.83; Ga 37: 0.97 3.83 -0.13", "about_this_form": ["This form came from a search for H on metal, which usually isn't the lowest at this charge: in r²SCAN a hydroxyl beside a metal–metal bond is often lower.", "The film doesn't go back once this defect is undone, so its changes include a lasting rearrangement."], "nuclei": [{"nucleus": "²H of atom 168", "is": "an H on metal", "neighbours_(and_how_many_O_each_metal_has)": "In at 1.79 Å (4 O); nearest O at 2.79 and 2.79 Å", "C_Q_MHz": {"r²SCAN": 0.047, "LAK": 0.048, "HSE06": 0.047}, "η": {"r²SCAN": 0.15, "LAK": 0.15, "HSE06": 0.16}}, {"nucleus": "¹⁷O of atom 78", "is": "the most changed O within 4 Å", "neighbours_(and_how_many_O_each_metal_has)": "Ga at 1.81 Å (4 O), Zn at 1.93 Å (5 O), In at 2.20 Å (4 O)", "from_the_defect_Å": 2.78, "in_the_perfect_film": "Ga at 1.82 Å (4 O), Zn at 1.95 Å (5 O), In at 2.05 Å (4 O)", "moved_from_there_Å": 0.17, "in_the_perfect_film_in_r²SCAN": {"C_Q_MHz": 4.84, "η": 0.72}, "C_Q_MHz": {"r²SCAN": 4.27, "LAK": 4.02, "HSE06": 4.39}, "η": {"r²SCAN": 0.78, "LAK": 0.82, "HSE06": 0.77}}, {"nucleus": "¹¹⁵In of atom 1", "is": "the nearest metal to an H on metal", "neighbours": "O at 2.04, 2.17, 2.20 and 2.42 Å; H at 1.79 Å; nearest metal Zn at 3.03 Å", "from_the_defect_Å": 1.79, "in_the_perfect_film": "O at 1.97, 2.05, 2.11 and 2.21 Å; nearest metal Ga at 3.30 Å", "moved_from_there_Å": 1.06, "in_the_perfect_film_in_r²SCAN": {"C_Q_MHz": -350, "η": 0.99}, "C_Q_MHz": {"r²SCAN": -441, "LAK": -439, "HSE06": -465}, "η": {"r²SCAN": 0.26, "LAK": 0.25, "HSE06": 0.25}}], "other_atoms_within_4_Å": {"columns": "the atom (and its neighbours), its distance from the defect in Å, C_Q in MHz in the perfect film in r²SCAN, the same here in r²SCAN, LAK and HSE06, and η here in r²SCAN", "rows": ["In 16 (5 O) 2.79 222 224 221 238 0.21", "O 144 (In3Zn, was In2Zn) 2.79 2.95 4.11 3.69 4.37 0.04", "O 110 (In3Zn) 2.84 3.10 1.55 -1.43 1.64 0.91", "O 86 (InGa2) 2.99 4.81 4.59 4.27 4.82 0.24", "O 157 (InGaZn) 3.01 4.33 4.17 3.85 4.37 0.31", "Ga 41 (4 O) 3.01 -13.8 -20.9 -20.8 -21.9 0.51", "O 142 (Ga2Zn2) 3.08 3.12 2.68 2.47 2.80 0.57", "O 146 (In2Zn2) 3.13 6.05 5.67 5.13 5.99 0.23", "Zn 58 (4 O) 3.19 27.9 30.6 31.2 31.4 0.61", "O 138 (InGaZn) 3.22 5.17 5.61 5.13 5.86 0.10", "In 4 (5 O) 3.30 184 -144 -143 -153 0.82", "Zn 64 (5 O) 3.39 9.4 -6.4 -6.4 -6.7 0.90", "Ga 32 (4 O) 3.63 16.2 -13.7 -13.8 -14.4 0.71", "O 145 (In2GaZn) 3.63 -1.98 -1.73 -1.56 -1.83 0.73", "Zn 68 (4 O) 3.68 -24.4 -19.0 -19.1 -19.9 0.63", "O 83 (In2Zn) 3.77 -4.89 -4.27 -3.84 -4.63 0.71", "O 164 (Ga2Zn) 3.93 5.19 5.27 4.90 5.46 0.64", "In 14 (5 O) 3.94 -261 -257 -254 -273 0.04", "Ga 37 (4 O) 3.96 -16.1 -19.1 -19.0 -19.8 0.91"]}, "run_times": ["r²SCAN ground state, with core levels and field gradients, in VASP, 2 runs (168 to 169 atoms): 525 to 723 s each on 16 vCPUs (AMD EPYC).", "LAK ground state, with core levels and field gradients, in VASP (169 atoms): 633 s on 16 vCPUs (AMD EPYC).", "HSE06 ground state, with core levels and field gradients, in VASP (169 atoms): 3,277 s on 16 vCPUs (Intel Xeon)."]}